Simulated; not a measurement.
{"material": "amorphous SiO₂/largely crystalline HfO₂ with an oxide layer of 75% Ag and 25% B", "family": "dipole layers between amorphous silica and largely crystalline hafnia", "design": {"dopant": "B", "codopant": "Ag", "share": 75}, "added_cations_1e14_per_cm2": {"Ag": 5.44, "B": 1.81}, "method": "Learned potentials made this structure. NEP89 quenched the two films, and PET-MAD relaxed them, and then, with every mass set to 25 u, melted the middle of the stack at 5000 K, held it at 3200 K for 4.5 ps, cooled it to 1400 K in 9 ps and then to 100 K, and relaxed it. r²SCAN at 500 eV (PAW, Γ point, dipole correction) then relaxed it for up to 12 steps, towards 0.12 eV/Å. Atoms tagged 0 stayed where the potentials put them, and those tagged 2 moved as one body. The undoped stacks' and crystalline oxides' values were calculated beforehand in the DFT code, with the same PAW files. A threshold shift is the vacuum step of a blank, which is the same stack with a layer of HfO₂, less this stack's.", "check_against_measurements": "This method missed its check: for six elements, differences between mean shifts were 0.32 V off, where 0.25 was allowed and predicting no change gives 0.44. That supports a large change's direction, and not its size. The other quantities are unchecked. No measured shift was compared for Ag. No measured shift was compared for B.", "limits": "There is no silicon channel, gate metal or fixed charge, and the layer was put at the interface by hand. The potentials have no explicit long-range electrostatics. PET-MAD's energies favour large dipoles more than r²SCAN's do, so it probably exaggerates differences between layers. The slab's free faces can set its gap. The melt's height is fixed by an assumed volume for each oxide, which the added thickness mostly repeats.", "note": "This is one small glass. Its step scatters from glass to glass by 0.6 to 1.2 V, depending on the layer, so only the mean of many is a prediction. A state's shares are as the DFT code divides it among the atoms, and another division would give other shares.", "zero_of_the_shifts": "The blank only adds HfO₂ to HfO₂, which should shift nothing, yet its vacuum step lies 0.26 ± 0.05 V from that of the stack with no layer, for an unknown cause. So the zero of these shifts is unsure by about that much, and those from the blank were mostly more negative than the measured ones.", "threshold_shift_of_all_cells_V": {"mean": -0.777, "standard_error": 0.094, "cells": 124, "mean_from_the_stack_with_no_layer": -0.51}, "r2SCAN": {"vacuum_step_hafnia_less_silica_eV": -2.906, "slab_gap_eV": 2.035, "highest_filled_state_shares": {"Si": 0.03, "O": 0.48, "Hf": 0.01, "Ag": 0.48, "B": 0.0}, "lowest_empty_state_shares": {"Si": 0.0, "O": 0.47, "Hf": 0.39, "Ag": 0.13, "B": 0.01}, "threshold_shift_V": 1.487, "largest_force_left_eV_per_angstrom": 0.103, "dopants": {"Ag": {"effective_coordination_number": 3.29, "oxygen_bond_angstrom": 2.286, "share_of_its_oxygens_on_Si": 0.24, "share_of_its_oxygens_on_Hf": 0.76}, "B": {"effective_coordination_number": 2.98, "oxygen_bond_angstrom": 1.375, "share_of_its_oxygens_on_Si": 0.0, "share_of_its_oxygens_on_Hf": 1.0}}, "Si_O_Si_bridges": 44, "oxygens_on_one_Si": 8, "O_O_bonds": 0}, "structure_from_the_learned_potentials": {"cell_angstrom": [10.5, 10.5, 29.0], "elements": "Si O O Si Si Si Si O O Si Si O Si O O O O O O Si O O Si O O O O Si O Si O Si O O O O O O Si O O O Si O Si O Si Si O Si O Si Si O O Si O O O O O O O Si O Si O O O O O O O O O Hf Hf Hf O O O Hf O Hf O Hf O Hf Hf Hf O O O Hf O O Hf Hf O O Hf Hf O O O Hf O O Hf O O Hf O O O O O Hf Hf O O Hf O O Hf O O Hf Hf O O O O O O O O O O O Hf O O O O Ag Ag Ag Ag O B B O Ag Ag O O O", "tags": "00011000001101010111011001100101111101110100111110001101111001001010101012121222221222212211211211212121112211121121212211221222211121121121112211111111111111", "positions_angstrom": [[0.76, 0.581, 6.166], [4.452, 4.374, 8.332], [8.65, 3.185, 7.055], [3.23, 3.361, 13.67], [9.699, 5.516, 10.454], [4.683, 7.5, 6.865], [5.706, 1.906, 6.258], [0.191, 9.733, 6.873], [2.17, 0.05, 5.513], [8.631, 1.666, 6.466], [6.958, 6.739, 10.998], [3.992, 7.513, 10.978], [9.533, 9.768, 8.015], [2.122, 4.58, 13.423], [4.379, 6.017, 6.252], [10.225, 6.883, 9.754], [1.183, 1.844, 7.091], [1.395, 1.681, 10.735], [10.0, 4.395, 14.264], [7.822, 1.915, 12.212], [5.341, 3.475, 5.994], [5.678, 10.179, 9.749], [6.076, 4.459, 12.734], [3.704, 10.429, 7.768], [3.813, 7.754, 8.221], [4.917, 9.795, 12.391], [8.379, 5.966, 11.301], [9.352, 4.511, 7.659], [2.787, 3.875, 6.355], [0.576, 4.257, 13.011], [4.206, 8.718, 5.875], [9.257, 2.946, 14.859], [10.119, 9.621, 9.556], [6.997, 5.048, 13.927], [8.376, 2.14, 13.745], [7.14, 0.494, 11.855], [7.197, 1.58, 5.716], [6.874, 8.324, 11.425], [3.178, 4.448, 9.368], [5.899, 5.701, 11.696], [8.646, 0.603, 7.708], [3.405, 3.782, 10.821], [1.56, 3.396, 7.302], [2.054, 3.38, 8.848], [3.129, 7.429, 9.66], [2.834, 2.683, 15.089], [0.335, 8.316, 10.285], [2.924, 2.212, 10.954], [1.843, 8.418, 9.743], [7.62, 7.162, 8.014], [9.89, 1.242, 5.473], [4.726, 0.668, 8.798], [6.102, 9.81, 11.32], [0.556, 2.669, 12.902], [8.622, 8.436, 8.011], [0.164, 1.564, 11.794], [6.911, 6.733, 9.391], [3.862, 1.4, 9.953], [4.687, 4.044, 13.5], [9.582, 4.357, 9.255], [0.354, 4.46, 7.024], [0.184, 0.212, 12.626], [4.675, 0.869, 5.539], [4.265, 4.461, 6.708], [9.172, 1.972, 11.269], [3.661, 10.243, 6.143], [2.539, 5.899, 9.443], [8.454, 5.859, 7.43], [0.196, 4.971, 11.628], [5.608, 1.663, 7.875], [6.763, 3.155, 12.008], [6.298, 7.531, 7.127], [0.635, 5.113, 19.874], [6.596, 1.581, 23.525], [7.77, 8.188, 18.586], [5.158, 1.58, 21.999], [7.171, 3.265, 19.485], [10.413, 5.075, 21.995], [6.27, 10.328, 21.712], [9.041, 5.074, 23.463], [3.744, 6.835, 21.52], [10.408, 1.579, 21.996], [1.756, 7.897, 14.71], [5.155, 8.581, 22.005], [3.742, 10.333, 21.517], [7.743, 10.328, 23.097], [9.002, 3.319, 21.512], [1.585, 6.985, 19.295], [7.746, 6.827, 23.097], [7.746, 3.324, 23.095], [0.141, 1.39, 19.902], [3.431, 3.396, 17.955], [3.785, 8.585, 23.477], [0.39, 9.094, 13.708], [5.664, 5.753, 16.604], [8.996, 6.829, 21.513], [1.709, 10.303, 19.518], [7.375, 5.241, 15.791], [1.344, 8.58, 23.524], [5.767, 4.914, 19.97], [2.493, 6.829, 23.102], [1.63, 1.553, 16.249], [6.279, 3.328, 21.704], [1.592, 10.352, 15.111], [10.354, 2.008, 15.535], [2.051, 3.608, 19.472], [1.03, 3.327, 21.704], [6.602, 5.075, 23.525], [4.526, 1.566, 18.295], [1.244, 7.286, 17.391], [0.683, 2.772, 18.107], [2.495, 3.327, 23.098], [3.265, 0.53, 17.069], [0.411, 8.593, 19.962], [1.022, 6.829, 21.711], [5.738, 10.388, 18.038], [1.02, 10.33, 21.711], [7.296, 6.64, 19.688], [2.491, 10.33, 23.101], [9.037, 8.579, 23.468], [2.775, 8.733, 18.883], [5.888, 8.547, 17.427], [3.786, 1.58, 23.473], [3.751, 3.326, 21.516], [4.774, 5.022, 18.205], [6.271, 6.83, 21.714], [1.349, 5.077, 23.524], [10.407, 8.58, 21.997], [5.162, 5.077, 22.0], [8.803, 2.307, 18.746], [7.085, 8.547, 15.778], [8.004, 5.068, 18.845], [8.992, 10.33, 21.51], [8.287, 3.539, 16.005], [3.209, 2.102, 12.578], [6.597, 8.578, 23.527], [5.725, 1.742, 19.96], [2.84, 1.531, 19.574], [1.344, 1.583, 23.526], [5.934, 3.223, 17.916], [2.319, 8.926, 16.578], [0.904, 10.352, 17.662], [3.79, 5.078, 23.469], [9.036, 1.574, 23.47], [8.64, 6.771, 15.819], [7.667, 0.08, 19.519], [0.461, 6.101, 15.608], [5.249, 8.655, 14.224], [3.201, 10.444, 13.525], [4.201, 8.383, 16.359], [8.328, 8.066, 15.434], [10.149, 2.17, 18.859], [3.012, 5.495, 19.136], [2.989, 7.602, 12.84], [9.532, 9.218, 17.911], [9.242, 8.798, 14.743], [5.492, 7.129, 18.867], [0.281, 8.208, 11.913]]}, "structure_after_r2SCAN": {"cell_angstrom": [10.5, 10.5, 29.0], "elements": "Si O O Si Si Si Si O O Si Si O Si O O O O O O Si O O Si O O O O Si O Si O Si O O O O O O Si O O O Si O Si O Si Si O Si O Si Si O O Si O O O O O O O Si O Si O O O O O O O O O Hf Hf Hf O O O Hf O Hf O Hf O Hf Hf Hf O O O Hf O O Hf Hf O O Hf Hf O O O Hf O O Hf O O Hf O O O O O Hf Hf O O Hf O O Hf O O Hf Hf O O O O O O O O O O O Hf O O O O Ag Ag Ag Ag O B B O Ag Ag O O O", "tags": "00011000001101010111011001100101111101110100111110001101111001001010101012121222221222212211211211212121112211121121212211221222211121121121112211111111111111", "positions_angstrom": [[0.76, 0.581, 6.166], [4.452, 4.374, 8.332], [8.65, 3.185, 7.055], [3.343, 3.37, 13.562], [9.767, 5.543, 10.397], [4.683, 7.5, 6.865], [5.706, 1.906, 6.258], [0.191, 9.733, 6.873], [2.17, 0.05, 5.513], [8.631, 1.666, 6.466], [7.05, 6.772, 10.987], [4.146, 7.518, 10.911], [9.533, 9.768, 8.015], [2.213, 4.568, 13.323], [4.379, 6.017, 6.252], [10.293, 6.882, 9.643], [1.183, 1.844, 7.091], [1.5, 1.577, 10.626], [10.087, 4.311, 14.115], [7.919, 1.953, 12.0], [5.341, 3.475, 5.994], [5.723, 10.127, 9.622], [6.222, 4.456, 12.715], [3.704, 10.429, 7.768], [3.813, 7.754, 8.221], [5.06, 9.914, 12.261], [8.484, 6.024, 11.279], [9.352, 4.511, 7.659], [2.787, 3.875, 6.355], [0.678, 4.23, 12.875], [4.206, 8.718, 5.875], [9.354, 2.855, 14.664], [10.16, 9.622, 9.533], [7.147, 4.901, 13.96], [8.461, 2.092, 13.544], [7.266, 0.537, 11.612], [7.197, 1.58, 5.716], [6.991, 8.368, 11.367], [3.181, 4.449, 9.364], [6.026, 5.778, 11.786], [8.646, 0.603, 7.708], [3.422, 3.772, 10.809], [1.56, 3.396, 7.302], [2.054, 3.38, 8.848], [3.183, 7.426, 9.66], [2.964, 2.729, 15.001], [0.382, 8.304, 10.214], [2.978, 2.195, 10.93], [1.92, 8.437, 9.793], [7.62, 7.162, 8.014], [9.89, 1.242, 5.473], [4.726, 0.668, 8.798], [6.212, 9.845, 11.17], [0.671, 2.652, 12.708], [8.622, 8.436, 8.011], [0.22, 1.545, 11.621], [6.933, 6.704, 9.391], [3.975, 1.403, 9.991], [4.804, 4.028, 13.416], [9.582, 4.357, 9.255], [0.354, 4.46, 7.024], [0.129, 0.203, 12.463], [4.675, 0.869, 5.539], [4.265, 4.461, 6.708], [9.271, 2.043, 11.067], [3.661, 10.243, 6.143], [2.565, 5.907, 9.496], [8.454, 5.859, 7.43], [0.306, 5.016, 11.539], [5.608, 1.663, 7.875], [6.87, 3.208, 11.863], [6.298, 7.531, 7.127], [0.809, 5.064, 19.551], [6.882, 1.554, 23.172], [7.98, 8.188, 18.268], [5.444, 1.553, 21.647], [7.337, 3.234, 19.059], [10.7, 5.048, 21.642], [6.556, 10.302, 21.36], [9.327, 5.047, 23.111], [4.03, 6.808, 21.167], [10.694, 1.552, 21.644], [1.847, 7.868, 14.496], [5.442, 8.554, 21.652], [4.028, 10.306, 21.164], [8.029, 10.301, 22.745], [9.288, 3.292, 21.159], [1.793, 6.971, 18.987], [8.032, 6.8, 22.745], [8.033, 3.297, 22.743], [0.393, 1.401, 19.567], [3.63, 3.377, 17.688], [4.071, 8.558, 23.124], [0.46, 9.107, 13.536], [5.776, 5.802, 16.349], [9.282, 6.802, 21.16], [1.942, 10.265, 19.176], [7.588, 5.128, 15.827], [1.63, 8.553, 23.172], [6.038, 4.875, 19.624], [2.779, 6.802, 22.749], [1.737, 1.524, 15.998], [6.565, 3.301, 21.351], [1.748, 10.341, 14.835], [10.467, 1.879, 15.269], [2.245, 3.566, 19.159], [1.316, 3.3, 21.352], [6.888, 5.048, 23.172], [4.7, 1.528, 17.937], [1.406, 7.265, 17.118], [0.876, 2.753, 17.759], [2.781, 3.3, 22.746], [3.407, 0.475, 16.809], [0.617, 8.58, 19.625], [1.308, 6.802, 21.359], [5.909, 10.351, 17.718], [1.306, 10.303, 21.358], [7.53, 6.629, 19.298], [2.777, 10.304, 22.748], [9.323, 8.552, 23.115], [3.0, 8.676, 18.62], [5.988, 8.498, 17.122], [4.072, 1.553, 23.121], [4.037, 3.299, 21.163], [4.934, 5.014, 17.908], [6.557, 6.803, 21.361], [1.636, 5.05, 23.172], [10.693, 8.553, 21.644], [5.448, 5.05, 21.648], [9.019, 2.293, 18.45], [7.2, 8.421, 15.514], [8.065, 5.105, 18.198], [9.279, 10.303, 21.158], [8.438, 3.367, 15.878], [3.283, 2.075, 12.539], [6.883, 8.552, 23.175], [5.961, 1.741, 19.584], [3.061, 1.505, 19.281], [1.63, 1.556, 23.173], [6.11, 3.217, 17.514], [2.466, 8.882, 16.251], [1.073, 10.305, 17.368], [4.076, 5.051, 23.117], [9.322, 1.547, 23.118], [8.812, 6.689, 15.654], [7.914, 0.065, 19.112], [0.636, 6.025, 15.34], [5.564, 8.499, 13.873], [3.377, 10.305, 13.398], [4.329, 8.34, 16.079], [8.475, 7.964, 15.26], [10.362, 2.16, 18.536], [3.2, 5.466, 18.871], [3.124, 7.494, 12.729], [9.707, 9.18, 17.459], [9.402, 8.772, 14.684], [5.7, 7.143, 18.637], [0.279, 8.153, 11.831]]}, "run_times": ["melt and quench of 2 cells with the learned potential PET-MAD, 64 runs (158 atoms): 3,214 to 6,331 s each on 4 vCPUs (AMD EPYC, Intel Xeon).", "r²SCAN relaxation, 126 runs (158 atoms): 135 to 856 s each on 16 vCPUs (AMD EPYC, Intel Xeon).", "HSE06 single point, 4 runs (158 atoms): 378 to 540 s each on 16 vCPUs (AMD EPYC)."]}